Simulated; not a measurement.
{"formula": "Sr2YbNbO6", "space_group": "P2_1/c", "property": "relaxed structure and ground state", "method": {"name": "revPBE", "program": "dft", "in_general": "The crystal is relaxed with density functional theory in a plane-wave PAW code, using revPBE, a GGA functional, with spin. DFT starts from a learned potential's guess (PET-MAD or PET-OMat) where that lies near the starting structure, and from the starting structure too where the guess goes far. A few collinear magnetic orders are tried wherever a moment survives, and the relaxation keeps the starting symmetry unless such an order lowers it. All this is at 0 K, for perfectly ordered crystals, without zero-point energy, spin–orbit coupling, a Hubbard U or long-range dispersion forces.", "caveats": ["The ground state's runs didn't search the filling of the open d or f shell, so a state of lower energy, perhaps with a gap, may have been missed."]}, "notes": ["Yb's 4f electrons are in the valence. Functionals often place such levels poorly, and we haven't tested revPBE on them."], "caution": "Some of these results are doubtful; see the notes after them.", "values": {"volume_Å3_per_atom": 14.46, "density_g_per_cm3": 6.17, "formation_energy_eV_per_atom": -2.776, "band_gap_eV": 0.0, "magnetic_order": "ferromagnetic", "net_spin_moment_μB_per_formula_unit": 1.0, "largest_atomic_spin_moment_μB": 0.83}, "structure": {"cell": {"a": 5.868, "b": 5.926, "c": 10.161, "beta": 125.05}, "sites": [["Sr", "4e", 0.2572, 0.0343, 0.7495], ["Yb", "2a", 0, 0, 0], ["Nb", "2d", 0.5, 0, 0.5], ["O", "4e", 0.1862, 0.0242, 0.2644], ["O", "4e", 0.2666, 0.701, 0.0386], ["O", "4e", 0.3464, 0.2274, 0.0445]], "relaxed_in": "revPBE", "starting_structure": "a measured one from the Crystallography Open Database", "before_relaxation": {"space_group": "P2_1/c", "cell": {"a": 5.791, "b": 5.822, "c": 10.031, "beta": 125.13}, "sites": [["Sr", "4e", 0.2549, 0.0271, 0.7489], ["Yb", "2a", 0, 0, 0], ["Nb", "2d", 0.5, 0, 0.5], ["O", "4e", 0.192, 0.015, 0.262], ["O", "4e", 0.265, 0.699, 0.035], ["O", "4e", 0.338, 0.227, 0.037]]}}, "measured": ["Measured at 295 K: a = 5.791 Å, b = 5.822 Å, c = 10.031 Å and β = 125.13° (Yang et al., Acta Crystallographica B, 1999; COD 2003132). The relaxed volume is 4.6% larger. In the measured cell, the relaxed fractional coordinates put every atom within 0.08 Å of its measured place."], "notes_on_the_results": {"notes": ["Relaxed Sr₂YbNbO₆: space group P2_1/c, 20 atoms in the primitive cell, 14.46 Å³ per atom, 6.17 g/cm³", "Neighbours: Sr has 10 O (8 at 2.55 to 2.96 and 2 at 3.35 to 3.37 Å) [2 more O at 3.51 to 3.55 Å]. Yb has 6 O (2 at 2.24, 2 at 2.25 and 2 at 2.26 Å) [YbO₆ octahedron]. Nb has 6 O at 2.02 Å [NbO₆ octahedron]. O1 has 1 Nb at 2.02 Å, 1 Yb at 2.25 Å and 4 Sr (2 at 2.55 to 2.67 and 2 at 3.35 to 3.37 Å). O2 has 1 Nb at 2.02 Å, 1 Yb at 2.24 Å and 3 Sr (1 at 2.58, 1 at 2.83 and 1 at 2.94 Å). O3 has 1 Nb at 2.02 Å, 1 Yb at 2.26 Å and 3 Sr (1 at 2.57, 1 at 2.80 and 1 at 2.96 Å). The shortest Sr–Yb distance is 3.45 Å and Sr–Nb 3.46 Å.", "Formation energy: −2.776 eV per atom, from fcc Sr (space group Fm-3m, ferromagnetic in revPBE, unlike the real metal), fcc Yb (space group Fm-3m), bcc Nb (space group Im-3m) and O₂ molecules.", "Magnetism: undecided, since the lowest states are too close to rank with confidence. One has opposed spins and no net moment, and the results here are for another, which is ferromagnetic, with a net moment of 1.00 μB per formula unit (μ₀M = 0.081 T). The moments within atomic spheres, whose radii are about 0.4 of each atom's shortest bond and so grow with it, are Yb 0.83 μB.", "This is the lowest state found from nine collinear starts. On the structure relaxed from parallel spins, rougher runs with fewer k-points give the states these energies in meV per Yb, by the share of Yb–Yb pairs that are opposed: parallel, 0; 1/3 at 5.88 Å, half at 5.90 Å and none at 5.93 Å, +1.9; 2/3 at 5.88 Å, half at 5.90 Å and all at 5.93 Å, +2.0; 2/3 at 5.88 Å, all at 5.90 Å and none at 5.93 Å, +2.2; all at 5.88 Å, none at 5.90 Å and none at 5.93 Å, +3.6. An order that turns over less often, as with two layers up and two down, or unevenly, as with one spin in four, lies closer to parallel spins, at +1.9 meV per Yb with the full k-points, but isn't counted as the best other state. The list leaves out further states, from +3.0 up.", "Band gap (revPBE): none, or under 0.05 eV, as the valence and conduction bands touch or nearly do. The density of states at the Fermi level, averaged over about 0.1 eV, is 0.52 per eV per atom. Its spin polarisation is 100%, in favour of the minority spin. It is a half-metal: the majority spin has a gap of 3.11 eV, with the Fermi level 0.36 eV above the gap's lower edge."]}, "run_times": {"this_calculation": ["revPBE single point, 4 runs (20 atoms): from 15 s (72 k-points, light settings) to 4.4 min (36 k-points, spin-polarised) on 4 vCPUs (Intel Xeon), summing to 8.1 min.", "revPBE single point, 10 runs (spin-polarised): from 22 s (20 atoms, 72 k-points, light settings) to 12 min (40 atoms, 144 k-points) on 16 vCPUs, summing to 25 min.", "revPBE single point (40 atoms, 144 k-points, spin-polarised): 26 min on 32 vCPUs (Intel Xeon).", "revPBE relaxation, 3 runs (spin-polarised): from 1.9 min (20 atoms, 150 k-points, 6 steps) to 6.0 min (40 atoms, 80 k-points, 2 steps) on 16 vCPUs, summing to 11 min.", "revPBE single point, with its SCF unconverged (40 atoms, 144 k-points, spin-polarised): 4.9 min on 16 vCPUs (AMD EPYC).", "revPBE single point with band energies, 2 runs (20 atoms, 288 k-points, spin-polarised): 76 s (bands at 21 k-points) and 2.9 min (bands at 251 k-points) on 16 vCPUs.", "Together these used 27 vCPU-hours."]}}